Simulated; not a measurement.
{"formula": "K2BaInAs2", "space_group": "Pmc2_1", "property": "Bader charges", "method": {"name": "r²SCAN+rVV10, with Bader's analysis of the density", "program": "our DFT code", "known_error": "In our tests on over 100 crystals, our DFT code's and VASP's mean charges of an element differed by 0.01 e in the median, and by about 0.3 e at most, in perchlorates, where our DFT code's match a calculation with all the electrons."}, "notes": ["Sites are numbered by element in the order of the structure's list, and are given only where an element's atoms differ by 0.05 e or more.", "A Bader charge is not an oxidation state: in a salt it's usually smaller, and in an alloy it also counts how the atoms share the space.", "Our own script averages the atoms' charges, and gives any maximum of the density on a bond between two like atoms of a non-metal or metalloid to those atoms.", "Electrons between the atoms, as in an electride, count as an atom's unless the density has a maximum there."], "values": {"mean_charges_e": {"K": 0.73, "Ba": 1.27, "In": 0.18, "As": -1.46}, "charges_of_unlike_sites_e": {"As1": -1.4, "As2": -1.51}, "mean_basin_volumes_Å3": {"K": 23.8, "Ba": 29.0, "In": 29.9, "As": 42.8}}, "structure": {"cell": {"a": 4.604, "b": 9.204, "c": 9.073}, "sites": [["K", "2a", 0, 0.1804, 0], ["K", "2b", 0.5, 0.0814, 0.3245], ["Ba", "2a", 0, 0.4507, 0.3959], ["In", "2b", 0.5, 0.3081, 0.7066], ["As", "2a", 0, 0.1609, 0.6177], ["As", "2b", 0.5, 0.4111, 0.124]], "relaxed_in": "r²SCAN+rVV10", "starting_structure": "a calculated one from the Alexandria database"}, "ground_state": {"method": "r²SCAN+rVV10", "program": "our DFT code", "energy_above_hull_meV_per_atom": 37, "magnetic_order": "none"}, "run_times": {"this_property": ["Our DFT code, r²SCAN+rVV10 single point with Bader charges (12 atoms, 224 k-points): 58 s on 16 vCPUs (Intel Xeon)."]}}